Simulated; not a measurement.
{"formula": "Y2MnCrO6", "space_group": "P2_1/c", "property": "magnetic ground state among collinear orders", "method": {"name": "r²SCAN+U (U = 1.7 eV on Mn and 1 eV on Cr)", "program": "dft", "known_error": "On oxides and halides with a U in our tests, it told rightly whether a magnet has a net moment or is an antiferromagnet in 158 of 184, missed measured ordered moments by 0.3 μB on average, and gave an order to 10 of 11 that really have none. Its competing phases and elements may have used one too. Put on one zero, their energies agreed within 0.13 meV per atom in nine of ten, but about one magnetic run in fifty ended in another state."}, "notes": ["The moments are spins alone, and a site's is that within a sphere whose radius is about 0.4 of its atom's shortest bond.", "A label such as O1 counts that element's sites, in the structure's order.", "In our tests on oxides, the gap in r²SCAN with a U missed measured ones by 0.5 eV on average, and was about as often too wide as too narrow."], "caution": "Some of these results are doubtful; see the notes after them.", "values": {"magnetic_order": "antiferromagnetic", "kind_of_order_is_decided_in_this_method": true, "net_moment_μB_per_formula_unit": 0.0, "site_moments_μB": {"Mn": [3.33, -3.33], "Cr": [2.38, -2.38], "O1": [0.04, -0.04]}, "list_of_orders": [{"order": "the ground state's order (spins opposed in half of the Cr–Mn pairs at 3.76 Å, none of the Mn–Mn pairs at 3.86 Å and all of the Cr–Cr pairs at 3.86 Å)", "energy_meV_per_magnetic_atom": -7.4}, {"order": "parallel spins", "energy_meV_per_magnetic_atom": 0}, {"order": "spins opposed in half of the Cr–Mn pairs at 3.76 Å, none of the Mn–Mn pairs at 3.86 Å and none of the Cr–Cr pairs at 3.86 Å", "energy_meV_per_magnetic_atom": 0.5}, {"order": "Cr opposed to Mn (spins opposed in all of the Cr–Mn pairs at 3.76 Å, none of the Mn–Mn pairs at 3.86 Å and none of the Cr–Cr pairs at 3.86 Å)", "energy_meV_per_magnetic_atom": 0.5}, {"order": "spins opposed in all of the Cr–Mn pairs at 3.76 Å, all of the Mn–Mn pairs at 3.86 Å and all of the Cr–Cr pairs at 3.86 Å", "energy_meV_per_magnetic_atom": 24}]}, "structure": {"cell": {"a": 7.511, "b": 5.257, "c": 5.641, "beta": 90.42}, "sites": [["Y", "4e", 0.2503, 0.0184, 0.4263], ["Mn", "2a", 0, 0, 0], ["Cr", "2b", 0.5, 0, 0], ["O", "4e", 0.0549, 0.203, 0.6792], ["O", "4e", 0.2506, 0.6108, 0.5373], ["O", "4e", 0.4448, 0.193, 0.698]], "relaxed_in": "r²SCAN+U (U = 1.7 eV on Mn and 1 eV on Cr)", "starting_structure": "a calculated one from the Materials Project"}, "ground_state": {"method": "r²SCAN+U", "program": "dft", "energy_above_hull_meV_per_atom": 9}, "notes_on_the_results": {"notes": ["By their coarse meshes of k-points, the list's energies can be several meV off.", "Spins are opposed in half of the Cr–Mn pairs at 3.76 Å and in all of the Cr–Cr pairs at 3.86 Å. The pairs that O bridges at over 140° are Cr–O–Mn at 3.76 Å (143°), half opposed; Cr–O–Cr at 3.86 Å (146°), all opposed; and Mn–O–Mn at 3.86 Å (145°), all parallel.", "This is the lowest state found from 19 collinear starts. The list's distances and energies, per Mn or Cr atom, are from rougher runs with fewer k-points, on the structure relaxed from parallel spins. With the two compared states relaxed and with the full k-points, this state lies 8.0 meV per Mn or Cr atom below parallel spins. The list leaves out further states, from +9.4 up.", "The electrons with a U may settle in several states, and this is the lowest that a search found in this cell."]}}